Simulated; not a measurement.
{"formula": "BaSrPI", "space_group": "R3m", "property": "electric field gradients and quadrupole couplings", "method": {"name": "r²SCAN+rVV10", "program": "dft", "known_error": "In our tests on 74 crystals, 83 quadrupole couplings of various elements lay typically 10% from the measured ones, and within 25% four times in five, though small ones can be far off."}, "notes": ["The gradients are for atoms at rest. Vzz is the tensor's principal value of largest size. A coupling is the size of eQVzz/h, for the isotope's tabulated quadrupole moment Q (Stone, IAEA, INDC(NDS)-0833, 2021).", "Spin–orbit coupling is left out, which can move the gradients at and beside I. In our tests it moved some heavy elements' by next to nothing, and Bi's in Bi₂Se₃ by over half.", "The remaining notes are on the crystal's structure and ground state.", "The gap in r²SCAN+rVV10 is typically 20 to 30% too narrow, by our tests."], "structure": {"cell": {"a": 4.612, "c": 24.058}, "sites": [["Ba", "3a", 0, 0, 0], ["Sr", "3a", 0, 0, 0.4655], ["P", "3a", 0, 0, 0.7367], ["I", "3a", 0, 0, 0.2278]], "relaxed_in": "r²SCAN+rVV10", "starting_structure": "a calculated one from the Open Quantum Materials Database"}, "values": {"sites": {"Ba": {"Vzz_1e21_V_per_m2": 2.43, "asymmetry": 0.0, "isotope": "137Ba", "quadrupole_coupling_size_MHz": 13.9, "highest_NQR_line_MHz": 6.94}, "Sr": {"Vzz_1e21_V_per_m2": 3.54, "asymmetry": 0.0, "isotope": "87Sr", "quadrupole_coupling_size_MHz": 26.1, "highest_NQR_line_MHz": 4.35}, "P": {"Vzz_1e21_V_per_m2": 1.3, "asymmetry": 0.0}, "I": {"Vzz_1e21_V_per_m2": 1.57, "asymmetry": 0.0, "Vzz_axis": "along c", "isotope": "127I", "quadrupole_coupling_size_MHz": 26.2, "highest_NQR_line_MHz": 7.86}}}, "ground_state": {"method": "r²SCAN+rVV10", "program": "dft", "energy_above_hull_meV_per_atom": 6, "magnetic_order": "none"}, "notes_on_the_results": {"notes": ["By Löwdin's projections, I's p orbital along the axis of Vzz holds 1.75 electrons, and the two across it 1.79 each on average. These counts move charge from anions to cations, so they compare only between sites with like neighbours, and to about 0.03 electron. In our tests an imbalance of under 0.2 electron followed the gradient poorly."]}, "run_times": {"this_property": ["r²SCAN+rVV10 single point with electric field gradients (4 atoms, 256 k-points): 13 s on 4 vCPUs (Intel Xeon).", "r²SCAN+rVV10 single point (4 atoms, 256 k-points): 14 s on 4 vCPUs (Intel Xeon).", "Together these used 1.8 vCPU-minutes."]}}